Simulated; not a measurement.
{"formula": "Sr4Te3S", "space_group": "P2/c", "property": "spin–orbit splittings at the band edges", "method": {"name": "r²SCAN with spin–orbit coupling", "program": "dft", "known_error": "In our tests on 11 semiconductors with no atom heavier than tellurium, r²SCAN's split-off energies were typically 5% under the measured ones (in Carrier and Wei, arXiv:cond-mat/0403409), while its gaps are usually too narrow, and its spin splittings have had only one test against measurement (Sakano et al., arXiv:1205.3005)."}, "notes": ["The bands, and so the gap, were made self-consistent with spin–orbit coupling, with no atom moved.", "The crystal has an inversion, which with time reversal keeps every level twofold, so no band's spins are split.", "The remaining notes are on the crystal's structure and ground state.", "The gap in r²SCAN+rVV10 is typically 20 to 30% too narrow, by our tests.", "With spin–orbit coupling a gap in r²SCAN+rVV10 is usually too narrow, so it needn't be nearer the real one than the gap without."], "structure": {"cell": {"a": 7.985, "b": 9.22, "c": 7.958, "beta": 109.52}, "sites": [["Sr", "4g", 0.2563, 0.1359, 0.0113], ["Sr", "4g", 0.2687, 0.3846, 0.4962], ["Te", "2e", 0, 0.1262, 0.25], ["Te", "2e", 0, 0.6234, 0.25], ["Te", "2f", 0.5, 0.8734, 0.25], ["S", "2f", 0.5, 0.3792, 0.25]], "relaxed_in": "r²SCAN+rVV10", "starting_structure": "a calculated one from the Alexandria database"}, "values": {"r²SCAN_gap_without_the_coupling_eV": 2.11, "r²SCAN_gap_with_the_coupling_eV": 1.89, "valence_top_at": "Γ", "conduction_bottom_at": "Γ", "valence_spin_splitting_meV": 0, "valence_spin_splitting_coefficient_α_eV_Å": 0, "conduction_spin_splitting_meV": 0, "conduction_spin_splitting_coefficient_α_eV_Å": 0}, "ground_state": {"method": "r²SCAN+rVV10", "program": "dft", "energy_above_hull_meV_per_atom": 38, "magnetic_order": "none"}, "notes_on_the_results": {"notes": ["Without the coupling, the valence edge at Γ has three levels within 112 meV. With it, the second pair of levels there lies 81 meV lower than the first, and the third 738 meV lower. The closest fit to one threefold level has a split-off energy of 694 meV. That doesn't count as a value, since without the coupling another level lies 655 meV lower, and the coupling here may be strong enough to mingle the two.", "Without the coupling, the conduction edge isn't a threefold level that lies clear of the other bands, so it gets no split-off energy."]}, "run_times": {"this_property": ["r²SCAN single point (16 atoms, 16 k-points): 13 s on 4 vCPUs (AMD EPYC).", "r²SCAN single point (16 atoms, 72 k-points): 12 s on 16 vCPUs (AMD EPYC).", "r²SCAN single point with band energies (16 atoms, 16 k-points, bands at 70 k-points): 19 s on 16 vCPUs (AMD EPYC).", "r²SCAN single point with band energies (16 atoms, 16 k-points, bands at 20 k-points): 24 s on 4 vCPUs (AMD EPYC).", "r²SCAN+SOC single point with band energies (16 atoms, 16 k-points, with a search for the band edges over many further k-points): 30 s on 16 vCPUs (AMD EPYC).", "Together these used 19 vCPU-minutes."]}}